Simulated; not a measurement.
{"formula": "Zr2RhB6", "space_group": "Pbam", "property": "electric field gradients and quadrupole couplings", "method": {"name": "r²SCAN", "program": "dft", "known_error": "In our tests on 74 crystals, 83 quadrupole couplings of various elements lay typically 10% from the measured ones, and within 25% four times in five, though small ones can be far off."}, "notes": ["The gradients are for atoms at rest. Vzz is the tensor's principal value of largest size. A coupling is the size of eQVzz/h, for the isotope's tabulated quadrupole moment Q (Stone, IAEA, INDC(NDS)-0833, 2021). A site's number counts its element's sites in the structure's order."], "caution": "Some of these results are doubtful; see the notes after them.", "values": {"sites": {"Zr1": {"Vzz_1e21_V_per_m2": 3.65, "asymmetry": 0.88, "isotope": "91Zr", "quadrupole_coupling_size_MHz": 15.6, "highest_NQR_line_MHz": 4.19}, "Zr2": {"Vzz_1e21_V_per_m2": -2.86, "asymmetry": 0.26, "isotope": "91Zr", "quadrupole_coupling_size_MHz": 12.2, "highest_NQR_line_MHz": 3.6}, "Rh": {"Vzz_1e21_V_per_m2": 4.22, "asymmetry": 0.52}, "B1": {"Vzz_1e21_V_per_m2": 0.52, "asymmetry": 0.66, "Vzz_axis": "along c", "isotope": "11B", "quadrupole_coupling_size_MHz": 0.515, "highest_NQR_line_MHz": 0.276}, "B2": {"Vzz_1e21_V_per_m2": 0.88, "asymmetry": 0.77, "Vzz_axis": "along c", "isotope": "11B", "quadrupole_coupling_size_MHz": 0.862, "highest_NQR_line_MHz": 0.471}, "B3": {"Vzz_1e21_V_per_m2": -0.62, "asymmetry": 0.91, "Vzz_axis": "at 26° to its shortest bond (to B)", "isotope": "11B", "quadrupole_coupling_size_MHz": 0.611, "highest_NQR_line_MHz": 0.345}, "B4": {"Vzz_1e21_V_per_m2": 0.83, "asymmetry": 0.89, "Vzz_axis": "along c", "isotope": "11B", "quadrupole_coupling_size_MHz": 0.81, "highest_NQR_line_MHz": 0.456}, "B5": {"Vzz_1e21_V_per_m2": -0.71, "asymmetry": 0.64, "Vzz_axis": "towards a neighbouring B", "isotope": "11B", "quadrupole_coupling_size_MHz": 0.702, "highest_NQR_line_MHz": 0.374}, "B6": {"Vzz_1e21_V_per_m2": 0.59, "asymmetry": 0.73, "Vzz_axis": "along c", "isotope": "11B", "quadrupole_coupling_size_MHz": 0.58, "highest_NQR_line_MHz": 0.314}}}, "structure": {"cell": {"a": 9.018, "b": 11.285, "c": 3.456}, "sites": [["Zr", "4g", 0.0544, 0.1286, 0], ["Zr", "4g", 0.1768, 0.4117, 0], ["Rh", "4g", 0.1425, 0.6782, 0], ["B", "4h", 0.0211, 0.2889, 0.5], ["B", "4h", 0.0517, 0.5631, 0.5], ["B", "4h", 0.1052, 0.9715, 0.5], ["B", "4h", 0.1337, 0.8184, 0.5], ["B", "4h", 0.2014, 0.2396, 0.5], ["B", "4h", 0.2487, 0.0774, 0.5]], "relaxed_in": "r²SCAN", "starting_structure": "a calculated one from the Open Quantum Materials Database"}, "ground_state": {"method": "r²SCAN", "program": "dft", "energy_above_hull_meV_per_atom": 40, "magnetic_order": "none"}, "notes_on_the_results": {"notes": ["By Löwdin's projections, B2's p orbital along the axis of Vzz holds 0.85 electrons, and the two across it 0.88 each on average; B4's p orbital along the axis of Vzz holds 0.85 electrons, and the two across it 0.88 each on average; B5's p orbital along the axis of Vzz holds 0.89 electrons, and the two across it 0.86 each on average. These counts move charge from anions to cations, so they compare only between sites with like neighbours, and to about 0.03 electron. In our tests an imbalance of under 0.2 electron followed the gradient poorly.", "At Zr1, Zr2 and Rh, a coarser mesh of k-points may change the gradient by up to a quarter, or by 0.04 × 10²¹ V/m² where it is small.", "Where the asymmetry is near 1, Vzz's sign and axis say little."]}, "run_times": {"this_property": ["r²SCAN single point with electric field gradients, 2 runs (36 atoms): 23 s (162 k-points) and 39 s (320 k-points) on 16 vCPUs (Intel Xeon).", "r²SCAN single point (36 atoms, 240 k-points): 34 s on 16 vCPUs (Intel Xeon).", "Together these used 26 vCPU-minutes."]}}